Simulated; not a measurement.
{"formula": "Ag6BrCl5", "space_group": "P3m1", "property": "band gap", "method": {"name": "HSE06, without phonons or spin–orbit coupling, but for the values that name the coupling", "program": "dft", "known_error": "In our tests on 80 compounds of Cu or Ag, HSE06 missed the measured gap by 0.35 eV on average, and was usually too narrow."}, "caution": "The crystal's structure or ground state is in some doubt; see the notes after the results.", "values": {"band_gap_eV": 2.44, "gap_type": "direct", "valence_top_at": "Γ", "conduction_bottom_at": "Γ", "least_direct_gap_eV": 2.44, "band_gap_with_spin_orbit_eV": 2.34}, "structure": {"cell": {"a": 4.475, "c": 17.155}, "sites": [["Ag", "1a", 0, 0, 0], ["Ag", "1a", 0, 0, 0.3263], ["Ag", "1a", 0, 0, 0.656], ["Ag", "1b", "1/3", "2/3", 0.1693], ["Ag", "1b", "1/3", "2/3", 0.8092], ["Ag", "1c", "2/3", "1/3", 0.4933], ["Br", "1a", 0, 0, 0.8313], ["Cl", "1a", 0, 0, 0.1657], ["Cl", "1a", 0, 0, 0.4921], ["Cl", "1b", "1/3", "2/3", 0.6477], ["Cl", "1b", "1/3", "2/3", 1.0029], ["Cl", "1c", "2/3", "1/3", 0.3283]], "relaxed_in": "r²SCAN+rVV10", "starting_structure": "a calculated one, made by putting other elements into a structure from the Materials Project or the Crystallography Open Database and relaxing it with the learned potential PET-OMat"}, "ground_state": {"method": "r²SCAN+rVV10", "program": "dft", "energy_above_hull_meV_per_atom": 81, "band_gap_eV": 1.41, "magnetic_order": "none"}, "notes_on_the_results": {"notes": ["The gap with spin–orbit coupling is HSE06's, less the 0.10 eV that the coupling takes from the gap in r²SCAN on this structure.", "The remaining notes are on the crystal's structure and ground state.", "The crystal's relaxation moved far from the starting structure.", "The crystal's strongest bonds, judged by their lengths, formed layers before its relaxation, and now form a three-dimensional network.", "Another structure of this formula, one from Alexandria in space group C2/m, lies 80 meV per atom below the crystal."]}, "run_times": {"this_property": ["HSE06 single point (12 atoms, 72 k-points): 60 s on 16 vCPUs (Intel Xeon).", "r²SCAN single point, 2 runs (12 atoms): 6 s (36 k-points) and 15 s (225 k-points) on 4 vCPUs (Intel Xeon).", "r²SCAN single point with band energies, 2 runs (12 atoms, 36 k-points): 9 s (bands at 8 k-points) and 21 s (bands at 50 k-points) on 4 vCPUs (AMD EPYC).", "r²SCAN+SOC single point with band energies (12 atoms, 36 k-points, with a search for the band edges over many further k-points): 55 s on 16 vCPUs (Intel Xeon).", "Together these used 34 vCPU-minutes.", "Of these, the runs added for a study of the band edges with spin–orbit coupling (methods run: r²SCAN, r²SCAN+SOC) used 18 vCPU-minutes.", "A calculation may also rest on runs that weren't added for it."]}}